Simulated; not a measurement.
{"formula": "Zr3AuN", "space_group": "Pm-3m", "property": "orbital make-up of the electronic states", "method": {"name": "r²SCAN, with Löwdin's projections of the states", "program": "our DFT code", "known_error": "In our tests on 61 crystals, our DFT code and VASP agreed within 0.05 eV on a centre and 1 point on a share nine times in ten, but another choice of orbitals often changes a share by 10 to 60% of itself, and typically moves a centre by 0.1 eV, or by 0.3 for an early metal's d and 0.7 for a metal's p."}, "notes": ["Our DFT code projects the states on free atoms' orbitals, made orthogonal by Löwdin's method, and our own script averages over energy, so counts and shares are approximate.", "A shell's centre is the mean energy of the middle 80% of its filled states, over all its element's atoms, and its marks are the means around their 10% and 90% points. Its count includes its share of the bonds, so a formally empty shell has one too.", "What a shell has below the lowest energy that is counted, as in the 2s bands of N, O and F, is left out, so its count can be short.", "Energies are from the Fermi level, and states are counted down to −12 eV. A shell may have gaps between its marks, so its centre is a mean and needn't be a level. Weight in a distant band can pull a mark far out, and the centre too.", "Densities of states are of both spins, and are converged to about 5%, except beside narrow peaks and in dips. Those at the Fermi level are averaged over about 0.1 eV, so beside a steep edge they take in its tail.", "The rest of the states lies in shells that aren't named, such as most elements' outer s, or in no orbital, as between the atoms. Most metals' empty p shells aren't projected on, so their neighbours' counts and shares take in part of that weight.", "These states are calculated without spin–orbit coupling, which would split Au 5d."], "caution": "The crystal's structure or ground state is in some doubt; see the notes after the results.", "values": {"filled_shells": {"Zr 4d": {"electrons_per_atom": 2.9, "centre_eV": -2.44, "lower_mark_eV": -5.8, "upper_mark_eV": -0.4}, "Au 5d": {"electrons_per_atom": 9.5, "centre_eV": -4.91, "lower_mark_eV": -5.3, "upper_mark_eV": -4.1}, "N 2p": {"electrons_per_atom": 4.1, "centre_eV": -5.27, "lower_mark_eV": -6.6, "upper_mark_eV": -3.8}}, "states_at_the_fermi_level_per_eV_per_atom": 0.56, "mean_states_per_eV_per_atom_in_ranges_from_the_fermi_level": {"−1.5 to 0 eV": 0.7, "−0.3 to 0 eV": 0.54, "0 to 0.3 eV": 0.82, "0 to 1.5 eV": 0.81}, "shares_at_the_fermi_level_percent": {"Zr 4d": 89, "Au 5d": 6, "N 2p": 2, "the rest": 3}, "states_at_the_fermi_level_per_eV_per_atom_of_its_element": {"Zr 4d": 0.83, "Au 5d": 0.17, "N 2p": 0.052}}, "structure": {"cell": {"a": 4.445}, "sites": [["Zr", "3c", 0, 0.5, 0.5], ["Au", "1a", 0, 0, 0], ["N", "1b", 0.5, 0.5, 0.5]], "relaxed_in": "r²SCAN", "starting_structure": "a calculated one from the Alexandria database"}, "ground_state": {"method": "r²SCAN", "program": "our DFT code", "energy_above_hull_meV_per_atom": 79, "magnetic_order": "none"}, "notes_on_the_results": {"notes": ["Within 1.5 eV of the Fermi level the density of states, per eV and atom and averaged over about 0.1 eV, is highest (1.19) at −1.25 eV. It stays above half of that from −1.73 to −0.88 eV, which reaches beyond those 1.5 eV. Within 1.5 eV of the Fermi level it is lowest (0.36) at −0.50 eV.", "The remaining notes are on the crystal's structure and ground state.", "The crystal lies 79 meV per atom above another structure of this formula, one from Alexandria in space group Cmcm."]}, "run_times": {"this_property": ["Our DFT code, r²SCAN single point with density of states (5 atoms, 8×8×8 k-mesh, 15×15×15 k-mesh for the density of states): 12 s on 4 vCPUs (AMD EPYC)."]}}